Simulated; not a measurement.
{"film": "W", "face": "W(110)", "precursor": "WBr5", "co_reactants": ["HCOOH"], "about": "A calculated cycle of thermal atomic layer deposition (ALD), in growth on one face of the film itself, so it says nothing of nucleation on another material. Its values are calculated, and use a measurement only where they say so. The precursor and the process may never have been tried, and volatility wasn't calculated. * marks an adsorbed species, (g) a gas and (s) a solid. Formulas show which atoms are joined, and no multiple bonds.", "caveat": "In rev-vdW-DF2's tests of this slab with Cl, CO and an adatom, a finer k-mesh than the energies' moved an energy of adsorption by up to 0.04 eV (2.1%), a wider cell (where the site was the same) by 0.010 eV (0.5%), and more held layers by 0.02 eV (0.8%), where the percentages are of those energies' mean size.", "series": ["Thermal ALD on W(110) with HCOOH, in which the metal's precursor changes", "Thermal ALD on W(110) from WBr5, in which the co-reactant changes", "Thermal ALD from WBr5 and HCOOH, in which the film or its face changes"], "conditions": "WBr5 at 10 Pa for 2 s, then HCOOH at 100 Pa for 10 s, each followed by 5 s in vacuum.", "method": {"slab": "The slab was cut from the crystal at rev-vdW-DF2's lattice (a = 3.172 Å), and is 6.7 Å thick, with its lowest 50% of atoms held.", "dft": "Plane-wave PAW DFT in our DFT code. Each adsorbed fragment and each step was calculated alone on a slab about 11 to 14 Å wide. Learned potentials proposed poses and paths, and rev-vdW-DF2 gave the structures and the adsorbates' harmonic vibrations. r²SCAN+rVV10, optB88-vdW and RPBE are single points on those. optB88-vdW is close kin to rev-vdW-DF2, so their agreement shows little. RPBE has no dispersion, and can leave a molecule unbound on those structures, which acts as a false barrier to its landing, so its kinetics means little for bulky precursors.", "network": "The steps were listed by rule: the loss of each ligand, the scissions of small fragments, chosen transfers of H and of ligands, and the ways to volatile products. A step outside that list may be faster. A metal complex or silane that any of our cycles doses is taken only in the pose in which it lands, even where a step makes it on the face. Some have a form that is lower by 0.2 to about 2 eV, so such a step can be far too slow. No step here joins C* to C2*, which can matter. ", "rates": "Harmonic transition-state theory, on the adsorbates' own modes less a saddle's lowest, with those under 50 cm⁻¹ raised to that, and ideal gases with their full entropy. There's no tunnelling, and equivalent paths count once. Diffusion and a molecule's landing in its adsorbed state are assumed to have no barrier. An atom joins or leaves a solid, with no barrier, as a bare adatom. On a flat face a lone one usually lies well above the solid, so the last ligand may leave more easily at a real step or island. A metal atom can also do so with one of the face's O, as at a kink, and in a further run with one halogen. Either can give etching, which may or may not be real. Where DFT's layers of a compound film's own elements, or of Al or Zn, gather into islands, atoms also pass straight between those and the solids, which can speed etching as well as growth, though a step's values are a lone adatom's. Other atoms first have to leave theirs.", "simulation": "Our own mean-field rate equations, with 15 sites a nm² and nothing fitted to measurements, ran from the clean face for up to 100 cycles. Residues can go on building up for thousands, so even a growth that isn't marked as still changing may later fall, or stop. By-products never return, one with a metal, Si or B but no C or H leaves no faster than its vapour pressure in that functional allows (where it isn't also a reactant, and the calculated solids and 100 Pa of O2 can make it up; RPBE's is often many powers of ten above the others', and can give false etching), and the face keeps its structure. In a cycle, residues stay on top and block the face, and a solid that their chemical potentials favour is only noted. The precursor was also run by itself, on the steps that all its cycles on this face share, and once more with its metal's carbides, nitrides, oxides and phosphides free to grow and one atomic layer of the film within reach. Any carbon of its own can also become graphite, with no barrier, in a third such run, and in no other. In those three its own O, and its N except on a nitride, are crowded as its other fragments are. No other solid has a surface of its own, so the model can miss the growth of an oxide that ends a real window. The cycles ended sooner only where they repeated exactly, or were very slow to integrate. Any others are marked as still changing if their deposit varied by over 5% plus 0.005 atoms a nm² in the last 30, unless they swing. A swing's mean can depend on the time steps. Bare foreign adatoms that are under 1e-20 a site name no solid, unless the face also holds islands of them, or bare carbon chains. A gas whose solids weren't calculated is assumed to have another halide's vapour pressure: WBr3 takes WCl3's, WBr4 takes WCl4's, WOBr4 takes WOCl4's, WOBr3 takes WOCl3's, WOBr2 takes WOCl2's, WO2Br2 takes WO2Cl2's, WOBr takes WOCl's and WO2Br takes WO2Cl's. In rev-vdW-DF2 at 300 °C, 37 pairs of one metal's like chlorides, bromides and iodides, of which at least one was under 100 Pa, differed by a mean 0.8 powers of ten (6% of the free energy of vaporisation), and Mo's and Rh's fluorides by up to 4.", "crowding": "A fragment's binding weakens as in DFT's layers of it, or of one with the same two or more atoms other than H, and steeply beyond the densest, which a small cell can make too sharp for a large ligand. Any other, and NH3, is raised by the layer's spreading pressure times its van der Waals footprint, and if it's volatile by at most its binding. Any attraction in DFT's layers is left out, unless single atoms gather into islands. A gas with a calculated vapour pressure counts as volatile above 1e-4 Pa, a sharp switch that can itself start or stop the growth. Only this cycle's own layers lend their curves, so another cycle on this face may crowd the same fragment differently. A molecule that may lie on top of the layer takes almost no room, so one that evaporates slowly can pile up past a layer. A metal complex's saddle is raised as its reactants are, and any other by the mean of its two sides. There are no hydrogen bonds between unlike species, so NH3 and H2O are hindered too much. In 5678 of our rev-vdW-DF2 calculations of a fragment or a saddle in a layer of another, made after this rule was chosen, the mean rise was 0.52 eV, and 0.80 eV by this rule, whose mean error was 0.50 eV (77% of the rises' mean size). 40% of those layers were of O, CO, Cl or F, and 75% on pure metals. A full layer can jam, since a step's products need their whole size in it, which can give a false lack of growth. Growth can be very sensitive to those sizes: making one residue 7% smaller cut one cycle's a hundredfold, and giving fragments that differ only in H their own sizes, in place of one, moved some onsets by over 200 K, in several functionals alike. The model also assumes that H crowds only H, that bare metal atoms crowd only each other, that a co-reactant's own O, N, halogen, Si, B, Al or Zn species crowd only each other (but for O beside a halide or oxide precursor), and that all the rest crowd each other. In DFT's layers those groups do crowd each other. The assumption stands in for a real layer's defects and for reactions on top of it, so the groups' amounts can add up to more than a real face holds. One further run has a single group."}, "checks_against_measurements": ["This model missed our pass mark against published processes (70% of each outcome right, and temperatures within 50 K, better than guessing their median and 75% in order). So did an earlier version, whose cases guided its changes. It ran at its own doses, on flat faces, and is fitted to no case, but wasn't built blind to any. Growth counted, self-limited or not, at any temperature that the paper tried, unless one foreign solid stayed favoured. The figures are rev-vdW-DF2's. Its new cases are too few for a pass. Of 6 processes that grew the metal, it grew it in 3, but all of those are just old cases with one more dose. In 6 that grew an oxide or a nitride, it grew no metal, but nothing else either. For 7 precursors, its temperatures of decomposition were a mean 219 K from the published ones (42% of the absolute temperature; +162 K with its sign), or 120 K (23%; +40 K) if their carbon can become graphite, against 85 K for guessing their median. Many of the published ones are only upper bounds, and one is disputed. On the old cases, which are no test of the changes, it grew the metal in 19 of the 24 that did (RPBE in 4, and rev-vdW-DF2 in 2 if every adsorbate crowds every other), and wrongly in 3 of the 11 that didn't. It was off by 78 K (16%; +58 K) in 18 lowest reported temperatures of growth, against 47 K for guessing, and by 267 K (50%; +255 K) in 8 of decomposition, or 126 K (24%; +37 K) with graphite, against 86 K. Temperatures outside 50 to 650 °C count as those ends, and without graphite 9 of the 15 precursors didn't decompose below 650 °C. Most of the processes that grew the metal burn the ligands of Ru, Rh or Ir, and none confirms the model's growth from a chloride, or of a silicide or an aluminide.", "The model also missed our pass mark on published processes for Co, Cu, Ni, Pt, W and four nitrides, with no silicide or aluminide among them. They were listed beforehand, but the model was then changed after runs on closely related cycles, and a few weren't calculated. In rev-vdW-DF2 it grew the metal in 13 of 15 that did (7 if every adsorbate crowds every other, and 4 in RPBE), though two of those were only a Cu precursor's own decomposition. The count stayed at 13 until more of nitrogen's steps were added, which made it 14, but that came after these results had been seen, so the gain is no test. It grew the metal in just 2 of 12 more that had been set aside as poorer tests. It grew a conducting nitride in 2 of 10 that did, and only from 450 °C. Of 28 that gave an oxide, another nitride or nothing, it wrongly grew the conductor in 11 (4 with that crowding), and nothing in 14. With O₂ or O₃ as the only co-reactant, all 12 processes of Co, Cu, Ni and W really gave oxides, but it gave the metal in 7. It was off by a mean 122 K (23% of the absolute temperature; +89 K with its sign) in 11 lowest reported temperatures of growth, most of all on the nitrides, against 79 K for guessing their median. In 11 temperatures of decomposition, many only bounds and none on Cu or Ni, it was off by 264 K (51%; +264 K), or 135 K (26%; +84 K) with graphite, against 66 K. Those figures count as 650 °C the 2 that didn't grow below that, and the 7 that didn't decompose (1 with graphite).", "Against the tabulated enthalpies of 26 whole reactions of 12 precursors (halides, carbonyls and RuO₄), for each molecule of precursor, the mean absolute error was 1.57 eV (47% of the mean size) in rev-vdW-DF2, 1.59 (47%) in r²SCAN+rVV10, 1.94 (57%) in optB88-vdW and 1.76 (52%) in RPBE. Every one was too far uphill in every method, so the methods' spread doesn't show this error. VASP repeated three of them in all but RPBE, and was a further 0.05 to 0.36 eV uphill (2% to 13% of the error). In rev-vdW-DF2, 93 differences between them of over 0.3 eV (5.1 on average) were 15% off, and 95% had the right sign. So rev-vdW-DF2 missed our pass mark (0.5 eV and 15%). For 3 that burn two precursors' ligands, the mean absolute error was 5.53 eV (8.9% of the mean size) in rev-vdW-DF2, 4.46 (7.1%) in r²SCAN+rVV10, 5.67 (9.1%) in optB88-vdW and 4.88 (7.8%) in RPBE. So rev-vdW-DF2 missed our pass mark (the same).", "Against 15 barriers of small molecules on Ru, Rh, Ir and NiAl, derived from measurements (three are those of functionals that match molecular beams, one of them RPBE), the mean absolute error was 0.41 eV (46% of the mean size) in rev-vdW-DF2, 0.50 (55%) in r²SCAN+rVV10, 0.35 (39%) in optB88-vdW and 0.16 (18%) in RPBE. On average rev-vdW-DF2 put the 7 from the gas 0.56 eV (77%) too low, the 5 splittings on the surface 0.29 eV (31%) too low and the 3 recombinations 0.28 eV (22%) too high. In rev-vdW-DF2, 29 differences between them of over 0.2 eV (0.87 on average) were 58% off, and 86% had the right sign. So rev-vdW-DF2 missed our pass mark (0.2 eV and 25%, with differences under 50% off and 85% right in sign). RPBE met it. Trends between faces are barely tested. No measured case had a halogen, a precursor or a large ligand, or was on Mo or a silicide.", "Against 9 binding energies of H, O and small molecules on Ru, Rh and Ir, derived from measurements, the mean absolute error was 0.33 eV (29% of the mean size) in rev-vdW-DF2, 0.49 (43%) in r²SCAN+rVV10, 0.33 (29%) in optB88-vdW and 0.29 (25%) in RPBE. In rev-vdW-DF2, all of them were too strong. RPBE's error is mostly that of NH₃ and two alkanes, which it binds too weakly or not at all. In rev-vdW-DF2, 7 differences between them of over 0.2 eV (0.61 on average) were 25% off, and 100% had the right sign. So rev-vdW-DF2 missed our pass mark (0.2 eV and 25%, with differences under 50% off and 85% right in sign). Trends between faces are barely tested. No measured case had a halogen, a precursor or a large ligand, or was on Mo or a compound."], "this_network": {"fragments": 52, "steps": {"with a saddle": 79, "with no saddle on their lowest proposed path": 4, "with an estimated top": 3, "dropped, since a fragment of theirs falls apart by itself": 3}, "layers": 12}, "how_steps_are_given": "Each functional's list is the reaction energy and the barrier (electronic, in eV), and log10 of the rate constant per second at 200, 300 and 400 °C. All are for the bare face, and count from reactants that lie apart, so crowding changes them. A rate is the constant times each reactant's coverage, and a landing's is for one site at its dose's pressure. The bonds and the prefactor are rev-vdW-DF2's, and the prefactor goes with the electronic barrier at 300 °C. The lists of fastest steps rank only scissions, chosen transfers and desorption, and not additions or most other reverse steps, which may be faster.", "cycle": {"simulation": "rev-vdW-DF2's at 400 °C", "outcome": "no growth of W, with solid W17O47 favoured", "route": "A closed route for one unit of film, which doesn't run at any useful rate. It's pieced together from the commonest steps in any of that simulation's cycles, with a preference for taking up a co-reactant and for ordinary by-products.", "net": {"reaction": "WBr5(g) + 5/2 HCOOH(g) → W(s) + 5/2 CO2(g) + 5 HBr(g)", "electronic energy, and free energy at 200, 300 and 400 °C with each gas at 1 bar, in eV": {"rev-vdW-DF2": [0.95, -1.95, -2.44, -2.93], "r²SCAN+rVV10": [1.17, -1.73, -2.22, -2.71], "optB88-vdW": [1.22, -1.68, -2.18, -2.67], "RPBE": [0.46, -2.43, -2.93, -3.42]}, "agreement": "The functionals agree on the sign at 300 °C, where they differ by up to 0.75 eV, or 31% of its mean size.", "by_other_methods": {"about": "Enthalpy at 298 K, partly from measurement. The gases and the solid's free atoms are in each method, in Gaussians, with rev-vdW-DF2's vibrations. The atoms condense by their elements' measured enthalpies of sublimation (CRC Handbook, 2000), and a compound forms from its elements in rev-vdW-DF2. It has no spin–orbit coupling, whose lowering of a heavy atom would put deposition further downhill. No rate or simulation uses it. Against the tabulated enthalpies of 12 reductions of gaseous halides and oxides by H₂, the mean absolute error was 0.46 eV (20% of the mean size) in ωB97M-V, 0.55 (23%) in ωB97M(2) and 0.35 (15%) in CCSD(T). So ωB97M-V missed our pass mark (0.5 eV and 15%). On the 26 reactions by which the slabs' methods were checked, the mean absolute error was 0.72 eV (21% of the mean size) in ωB97M-V, 0.85 (25%) in ωB97M(2) and 0.32 (9.4%) in CCSD(T). On the 3 that burn ligands, the mean absolute error was 1.68 eV (2.7% of the mean size) in ωB97M-V, 1.68 (2.7%) in ωB97M(2) and 0.32 (2.1%) in CCSD(T) (on the 1 that gave a value). No scored case had Rh or Ir.", "enthalpy_at_25_°C_eV": {"CCSD(T)": -0.13, "ωB97M-V": -0.39, "ωB97M(2)": 0.29}}}, "doses": [{"dose": "WBr5", "sum": "WBr5(g) → W(s) + 5 Br*", "steps": [{"step": "WBr5(g) → WBr5*", "rev-vdW-DF2": [-6.15, 0.0, 3.5, 3.5, 3.4], "r²SCAN+rVV10": [-6.75, 0.0, 3.5, 3.5, 3.4], "optB88-vdW": [-5.93, 0.0, 3.5, 3.5, 3.4], "RPBE": [-3.9, 0.0, 3.5, 3.5, 3.4]}, {"step": "WBr5* → WBr2* + 3 Br*, with no saddle by assumption", "note": "Many starts of WBr5* fell apart as they relaxed on the learned potential PET-MAD, so the simulation lets it split and rejoin with no saddle, beside any path that has one. DFT didn't test that.", "reaction_energy_eV": {"rev-vdW-DF2": -2.55, "r²SCAN+rVV10": -2.72, "optB88-vdW": -2.51, "RPBE": -2.64}}, {"step": "WBr2* → WBr* + Br*", "rev-vdW-DF2": [0.02, 0.46, 7.9, 8.7, 9.3], "r²SCAN+rVV10": [-0.11, 0.44, 8.1, 8.9, 9.5], "optB88-vdW": [0.03, 0.49, 7.5, 8.4, 9.1], "RPBE": [-0.17, 0.55, 7.0, 8.0, 8.7], "bonds_at_the_saddle": "W–Br 2.93 Å", "log10_prefactor": 12.8}, {"step": "WBr* → W* + Br*", "rev-vdW-DF2": [-0.19, 0.23, 10.0, 10.4, 10.7], "r²SCAN+rVV10": [-0.2, 0.29, 9.4, 9.9, 10.3], "optB88-vdW": [-0.12, 0.26, 9.7, 10.2, 10.5], "RPBE": [0.14, 0.54, 6.8, 7.7, 8.4], "bonds_at_the_saddle": "W–Br 2.94 Å", "log10_prefactor": 12.5}, {"step": "W* → W(s)", "reaction_energy_eV": {"rev-vdW-DF2": -1.3, "r²SCAN+rVV10": -1.36, "optB88-vdW": -1.22, "RPBE": -1.2}}]}, {"dose": "HCOOH", "sum": "5/2 HCOOH(g) + 5 Br* → 5/2 CO2(g) + 5 HBr(g)", "steps": [{"step": "HCOOH(g) → HCOOH*", "times": "5/2", "rev-vdW-DF2": [-1.81, 0.0, 5.1, 5.0, 5.0], "r²SCAN+rVV10": [-2.12, 0.0, 5.1, 5.0, 5.0], "optB88-vdW": [-1.81, 0.0, 5.1, 5.0, 5.0], "RPBE": [-0.78, 0.0, 5.1, 5.0, 5.0]}, {"step": "HCOOH* → COOH* + H*", "times": "5/2", "rev-vdW-DF2": [-0.42, 0.5, 9.6, 10.3, 10.9], "r²SCAN+rVV10": [-0.53, 0.47, 10.0, 10.7, 11.1], "optB88-vdW": [-0.33, 0.59, 8.6, 9.5, 10.2], "RPBE": [-0.58, 0.37, 11.0, 11.5, 11.9], "bonds_at_the_saddle": "C–H 1.41 Å", "log10_prefactor": 14.7}, {"step": "COOH* → CO2* + H*", "times": "5/2", "rev-vdW-DF2": [-0.85, 0.7, 7.1, 8.1, 8.8], "r²SCAN+rVV10": [-0.95, 0.72, 6.9, 7.9, 8.6], "optB88-vdW": [-0.84, 0.76, 6.5, 7.5, 8.3], "RPBE": [-0.72, 0.86, 5.5, 6.7, 7.6], "bonds_at_the_saddle": "O–H 1.29 Å", "log10_prefactor": 14.2}, {"step": "CO2* → CO2(g)", "times": "5/2", "rev-vdW-DF2": [1.63, 1.63, -0.7, 2.3, 4.4], "r²SCAN+rVV10": [1.89, 1.89, -3.5, 0.0, 2.4], "optB88-vdW": [1.58, 1.58, -0.2, 2.7, 4.7], "RPBE": [0.7, 0.7, 9.2, 10.4, 11.3], "log10_prefactor": 16.6}, {"step": "HBr* → HBr(g)", "times": "5", "rev-vdW-DF2": [0.45, 0.45, 10.1, 10.8, 11.3], "r²SCAN+rVV10": [0.53, 0.53, 9.3, 10.1, 10.7], "optB88-vdW": [0.45, 0.45, 10.0, 10.7, 11.2], "RPBE": [0.0, 0.0, 13.0, 13.1, 13.1], "log10_prefactor": 14.7}, {"step": "Br* + OH* → HBr* + O*", "times": "5", "note": "Its lowest proposed path had no saddle. Any further barrier is the height of a pose on that path over the lowest one.", "rev-vdW-DF2": [1.22, 1.22, 2.2, 4.0, 5.4], "r²SCAN+rVV10": [1.39, 1.39, 0.4, 2.6, 4.1], "optB88-vdW": [1.17, 1.17, 2.6, 4.4, 5.6], "RPBE": [1.05, 1.05, 3.0, 4.7, 5.9], "log10_prefactor": 14.7}, {"step": "H* + O* → OH*", "times": "5", "rev-vdW-DF2": [1.28, 1.82, -5.5, -2.1, 0.2], "r²SCAN+rVV10": [1.41, 1.96, -6.9, -3.3, -0.8], "optB88-vdW": [1.27, 1.85, -5.8, -2.4, 0.0], "RPBE": [1.29, 1.79, -5.1, -1.8, 0.5], "bonds_at_the_saddle": "O–H 1.16 Å", "log10_prefactor": 13.9}]}]}, "competing_reactions": {"fastest_steps_of_each_reactant_and_ligand": {"WBr5*": [{"step": "WBr5* → WBr2* + 3 Br*, with no saddle by assumption", "values": "as above"}, {"step": "WBr5* → WBr4* + Br*", "note": "In DFT further bonds parted beyond its top.", "rev-vdW-DF2": [-1.13, 0.02, 12.1, 12.1, 12.1], "r²SCAN+rVV10": [-1.24, 0.02, 12.1, 12.1, 12.1], "optB88-vdW": [-1.11, 0.03, 12.0, 12.0, 12.1], "RPBE": [-1.01, 0.05, 11.8, 11.9, 12.0], "bonds_at_the_saddle": "W–Br 2.79 Å", "log10_prefactor": 12.3}, {"step": "WBr5* → WBr5(g)", "rev-vdW-DF2": [6.15, 6.15, -46.5, -35.2, -27.4], "r²SCAN+rVV10": [6.75, 6.75, -52.9, -40.5, -31.9], "optB88-vdW": [5.93, 5.93, -44.2, -33.3, -25.8], "RPBE": [3.9, 3.9, -22.5, -15.5, -10.6], "log10_prefactor": 18.8}], "HCOOH*": [{"step": "HCOOH* → HCO* + OH*", "rev-vdW-DF2": [-1.48, 0.24, 11.2, 11.5, 11.8], "r²SCAN+rVV10": [-1.66, 0.27, 10.8, 11.3, 11.6], "optB88-vdW": [-1.44, 0.21, 11.4, 11.8, 12.0], "RPBE": [-1.38, 0.2, 11.5, 11.9, 12.1], "bonds_at_the_saddle": "C–O 1.87 Å", "log10_prefactor": 13.6}, {"step": "HCOOH* → CHOH* + O*", "rev-vdW-DF2": [-1.23, 0.35, 9.8, 10.4, 10.8], "r²SCAN+rVV10": [-1.36, 0.35, 9.8, 10.4, 10.8], "optB88-vdW": [-1.18, 0.34, 9.8, 10.4, 10.9], "RPBE": [-1.22, 0.35, 9.7, 10.3, 10.8], "bonds_at_the_saddle": "O–C 1.92 Å", "log10_prefactor": 13.4}, {"step": "HCOOH* → COOH* + H*", "values": "as above"}, {"step": "HCOOH* → HCOOH(g)", "rev-vdW-DF2": [1.81, 1.81, -0.8, 2.4, 4.7], "r²SCAN+rVV10": [2.12, 2.12, -4.1, -0.3, 2.4], "optB88-vdW": [1.81, 1.81, -0.9, 2.4, 4.6], "RPBE": [0.78, 0.78, 10.1, 11.4, 12.3], "log10_prefactor": 18.3}]}, "the_precursor_alone": {"about": "One dose and purge of the precursor on the clean face at 400 °C, in rev-vdW-DF2's simulation.", "gases_given_off_less_taken_up_per_nm2": {"WBr5(g)": -1800, "WBr4(g)": 1800, "Br2(g)": 890, "Br(g)": 0.23}, "left_on_each_nm2": {"Br*": 8.7}, "doubt": "For its gases to leave at 400 °C, the model's crowding has to weaken their binding: WBr4's by at least 3.2 eV, Br2's by at least 3.0 eV and Br's by at least 1.8 eV. On a real face they may stay, or react in another way.", "one_of_its_routes": "WBr5(g) → WBr4(g) + 1/2 Br2(g)", "steps": [{"step": "WBr5(g) → WBr5*", "values": "as above"}, {"step": "WBr5* → WBr4* + Br*", "values": "as above"}, {"step": "WBr4* → WBr4(g)", "rev-vdW-DF2": [5.88, 5.88, -43.3, -32.6, -25.1], "r²SCAN+rVV10": [6.17, 6.17, -46.4, -35.1, -27.2], "optB88-vdW": [5.68, 5.68, -41.2, -30.8, -23.6], "RPBE": [3.65, 3.65, -19.6, -13.0, -8.4], "log10_prefactor": 19.1}, {"step": "2 Br* → Br2(g)", "times": "1/2", "note": "No minimum was found for Br2*, whose pieces stand for it.", "rev-vdW-DF2": [5.32, 5.32, -40.1, -30.3, -23.5], "r²SCAN+rVV10": [5.9, 5.9, -46.3, -35.5, -27.9], "optB88-vdW": [5.25, 5.25, -39.3, -29.7, -23.0], "RPBE": [4.37, 4.37, -29.9, -22.0, -16.4], "log10_prefactor": 16.4}]}, "by_thermodynamics": {"about": "Each reactant's most favourable overall reaction by itself or with the film, whatever its rate, among the calculated solids and this network's gases, by rev-vdW-DF2's free energy at 300 °C.", "WBr5": "none", "HCOOH": {"reaction": "1.723 W(s) + HCOOH(g) → 0.04255 W17O47(s) + WC(s) + H2(g)", "electronic energy, and free energy at 200, 300 and 400 °C with each gas at 1 bar, in eV": {"rev-vdW-DF2": [-2.75, -2.6, -2.52, -2.45], "r²SCAN+rVV10": [-2.85, -2.7, -2.62, -2.55], "optB88-vdW": [-3.01, -2.86, -2.78, -2.71], "RPBE": [-1.79, -1.64, -1.56, -1.49]}, "agreement": "The functionals agree on the sign at 300 °C, where they differ by up to 1.22 eV, or 51% of its mean size."}}, "decomposition_in_the_gas": {"method": "Single points in Gaussian bases in our DFT code, on PBE0-D3(BJ) structures, for the single steps that a search with the learned potential OrbMol-v2 found likeliest. Saddles have transition-state theory's rates, and bonds that break without one a ceiling, from rejoining at every collision. The rates are for 10 Pa of the vapour in 100 Pa of N2, and are forward ones alone, so less is lost where the products rejoin. Surfaces, chains and routes of several steps aren't counted, and can be far faster. Against 5 measured rates of silanes' and aluminium alkyls' eliminations at high pressure, the rates were off by a mean factor of 18.1 in ωB97M-V, 19.8 in PBE0-D3(BJ) and 86.0 in r²SCAN-D4. As free-energy barriers, in ωB97M-V, 8 differences between them of over 0.2 eV (0.68 on average) were 29% off, and 100% had the right sign. So ωB97M-V missed our pass mark (tenfold, with differences under 50% off and 85% right in sign). No transition metal's rate was checked, nor the slowing at low pressure. These rates aren't in the simulation.", "WBr5": {"fastest_at_400_°C": "WBr5 → WBr4 + Br", "log10 of a ceiling on the calculated channels' forward rate per second at 200, 300 and 400 °C": {"ωB97M-V": [-2.6, 0.2, 1.9], "PBE0-D3(BJ)": [-5.3, -1.8, 0.4], "r²SCAN-D4": [-6.3, -2.6, -0.2], "ωB97M(2)": [-5.9, -2.2, 0.1], "CCSD(T)": [-4.8, -1.4, 0.7]}}, "HCOOH": {"fastest_at_400_°C": "HCOOH → H2O + CO", "log10 of the calculated channels' forward rate per second at 200, 300 and 400 °C": {"ωB97M-V": [-18.4, -13.1, -9.4], "PBE0-D3(BJ)": [-18.0, -12.8, -9.1], "r²SCAN-D4": [-16.7, -11.7, -8.2], "ωB97M(2)": [-18.3, -13.0, -9.3], "CCSD(T)": [-18.4, -13.1, -9.3]}}}}, "simulated_growth": {"about": "Simulated every 25 °C. Growth is the metal's atoms a nm² in the last cycle, and counts from 0.15. It's unlimited, as in chemical vapour deposition, if it's over 30 or if a dose of the precursor by itself still deposits over a quarter as much after 200 to 1,900 s of it, on the shared steps, which lack any traps or routes that this cycle's add. That deposit may then still be changing, by tenfold or more. What one reactant deposits otherwise is named at about that share, and etching is a net loss of the metal. Such rates assume an endless supply of gas. Self-limited growth needn't be saturated, since the cycle may clear the residues that stop a reactant by itself. A window is where growth is self-limited, the metal's share of the deposit is within 9 at.% of the film's, the precursor doesn't go on depositing with its residues, and no foreign solid is named. One is named only if it's favoured at the end of every dose (in unlimited growth, of the precursor's), among the elements and the incomplete set of compounds, nearly all binary, that were calculated. The face also has to hold over one atom a nm² of each of its foreign elements, even if only in whole ligands, so a solid may be favoured within a window too. Of several, the one that gains most for each of its atoms is named, though another may be more stable. All four functionals put every checked deposition from a halide, a carbonyl or RuO4 too far uphill, by about half of its enthalpy's mean size, so a lack of growth, or etching, may be false even where they agree.", "doubt": "WBr4 (which is assumed to be as volatile as WCl4) leaves as fast as its vapour pressure in the model allows at 150 °C in rev-vdW-DF2; 200 °C in optB88-vdW. That rate is an upper bound, and the pressure can be several powers of ten off, so any etching, onset or end of growth there is unsure. Near or below the simulated amounts of O*, DFT's layers rebuild the face or react, so their saturation is unsure, and a real face may go on reacting.", "rev-vdW-DF2": {"outcomes": {"50 to 150 °C": "no growth of W", "175 to 650 °C": "no growth of W, with solid W17O47 favoured"}, "°C": [100, 150, 200, 250, 300, 350, 400], "W in a cycle": [0, 0, 0, 0, 0, 0, 0], "W from the precursor alone": [0, 0, 0, 0, 0, 0, 0], "at_400_°C_where_the_cycles_give_no_growth": {"left_on_each_nm2": {"O*": 14}}}, "r²SCAN+rVV10": {"outcomes": {"50 to 150 °C": "no growth of W", "175 to 250 °C": "no growth of W, with solid WO2 favoured", "275 to 650 °C": "no growth of W, with solid W17O47 favoured"}, "°C": [100, 150, 200, 250, 300, 350, 400], "W in a cycle": [0, 0, 0, 0, 0, 0, 0], "W from the precursor alone": [0, 0, 0, 0, 0, 0, 0], "at_400_°C_where_the_cycles_give_no_growth": {"left_on_each_nm2": {"O*": 14}}}, "optB88-vdW": {"outcomes": {"50 to 100 °C": "no growth of W, with solid WO2 favoured", "125 °C": "no growth of W", "150 °C": "no growth of W, with solid WO2 favoured", "175 to 650 °C": "no growth of W, with solid W17O47 favoured"}, "°C": [100, 150, 200, 250, 300, 350, 400], "W in a cycle": [0, 0, 0, 0, 0, 0, 0], "W from the precursor alone": [0, 0, 0, 0, 0, 0, -0.069], "at_400_°C_where_the_cycles_give_no_growth": {"left_on_each_nm2": {"O*": 14}}}, "RPBE": {"outcomes": {"50 to 425 °C": "no growth of W", "450 to 650 °C": "no growth of W, with solid W17O47 favoured"}, "°C": [100, 150, 200, 250, 300, 350, 400], "W in a cycle": [0, 0, 0, 0, 0, 0, 0], "W from the precursor alone": [0, 0, 0, 0, -0.015, -0.1, -1.5], "at_400_°C_where_the_cycles_give_no_growth": {"left_on_each_nm2": {"O*": 14}}}, "rev-vdW-DF2, if every adsorbate crowds every other": {"50 to 75 °C": "no growth of W", "100 to 125 °C": "no growth of W, with solid C favoured", "150 to 175 °C": "no growth of W", "200 to 375 °C": "no growth of W, with solid C favoured", "400 °C": "no growth of W", "425 to 650 °C": "no growth of W, with solid W17O47 favoured"}, "rev-vdW-DF2, if a metal atom can join or leave the film with one halogen, as at a kink": {"50 to 150 °C": "no growth of W", "175 to 650 °C": "no growth of W, with solid W17O47 favoured"}}, "one_simulated_cycle": {"about": "Cycle 100 of rev-vdW-DF2's simulation at 400 °C, on each nm². Only the largest amounts are given.", "doses": [{"dose": "WBr5", "gases_given_off_less_taken_up": {}, "left_after_its_purge": {"O*": 14}}, {"dose": "HCOOH", "gases_given_off_less_taken_up": {}, "left_after_its_purge": {"O*": 14}}]}, "simulated_window_up_to_400_°C": {"rev-vdW-DF2": "none", "r²SCAN+rVV10": "none", "optB88-vdW": "none", "RPBE": "none", "agreement": "No functional has one.", "rev-vdW-DF2, if every adsorbate crowds every other": "none", "rev-vdW-DF2, if a metal atom can join or leave the film with one halogen, as at a kink": "none"}}